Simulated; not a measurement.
{"formula": "La6Sb3As2Te", "space_group": "C2/m", "property": "orbital make-up of the electronic states", "method": {"name": "r²SCAN+rVV10, with Löwdin's projections of the states", "program": "our DFT code", "known_error": "In our tests on 61 crystals, our DFT code and VASP agreed within 0.05 eV on a centre and 1 point on a share nine times in ten, but another choice of orbitals often changes a share by 10 to 60% of itself, and typically moves a centre by 0.1 eV, or by 0.3 for an early metal's d and 0.7 for a metal's p."}, "notes": ["Our DFT code projects the states on free atoms' orbitals, made orthogonal by Löwdin's method, and our own script averages over energy, so counts and shares are approximate.", "A shell's centre is the mean energy of the middle 80% of its filled states, over all its element's atoms, and its marks are the means around their 10% and 90% points. Its count includes its share of the bonds, so a formally empty shell has one too.", "Energies are from the Fermi level, and states are counted down to −12 eV, or −17 for La 5d, Sb 5s, Sb 5p, As 4s, As 4p, Te 5s and Te 5p. A shell may have gaps between its marks, so its centre is a mean and needn't be a level. Weight in a distant band can pull a mark far out, and the centre too.", "Densities of states are of both spins, and are converged to about 5%, except beside narrow peaks and in dips. Those at the Fermi level are averaged over about 0.1 eV, so beside a steep edge they take in its tail.", "The rest of the states lies in shells that aren't named, such as most elements' outer s, or in no orbital, as between the atoms. Most metals' empty p shells aren't projected on, so their neighbours' counts and shares take in part of that weight.", "The d shell of La is wide enough to take in part of the neighbours' states, so its weight in the filled states and at the Fermi level can be too high.", "The f shell of La is empty in the free atom, so its count is mixed in from other states, and its weight in the filled states and at the Fermi level depends much on the projection.", "These states are calculated without spin–orbit coupling, which would split Sb 5p and Te 5p."], "values": {"filled_shells": {"La 5d": {"electrons_per_atom": 2.0, "centre_eV": null, "lower_mark_eV": null, "upper_mark_eV": -1.1}, "La 4f": {"electrons_per_atom": 0.2, "centre_eV": -1.84, "lower_mark_eV": -4.6, "upper_mark_eV": -0.8}, "Sb 5s": {"electrons_per_atom": 1.5, "centre_eV": -8.9, "lower_mark_eV": -9.1, "upper_mark_eV": -8.6}, "Sb 5p": {"electrons_per_atom": 3.7, "centre_eV": -2.06, "lower_mark_eV": -3.1, "upper_mark_eV": -1.3}, "As 4s": {"electrons_per_atom": 1.5, "centre_eV": -10.32, "lower_mark_eV": -10.4, "upper_mark_eV": -10.0}, "As 4p": {"electrons_per_atom": 3.8, "centre_eV": -2.32, "lower_mark_eV": -3.1, "upper_mark_eV": -1.5}, "Te 5s": {"electrons_per_atom": 1.6, "centre_eV": -11.9, "lower_mark_eV": -12.0, "upper_mark_eV": -11.7}, "Te 5p": {"electrons_per_atom": 4.4, "centre_eV": -3.68, "lower_mark_eV": -4.2, "upper_mark_eV": -2.4}}, "states_at_the_fermi_level_per_eV_per_atom": 0.22, "mean_states_per_eV_per_atom_in_ranges_from_the_fermi_level": {"−1.5 to 0 eV": 0.28, "−0.3 to 0 eV": 0.18, "0 to 0.3 eV": 0.32, "0 to 1.5 eV": 0.68}, "shares_at_the_fermi_level_percent": {"La 5d": 75, "La 4f": 9, "Sb 5p": 7, "As 4p": 4, "Te 5p": 2, "the rest": 4}, "states_at_the_fermi_level_per_eV_per_atom_of_its_element": {"La 5d": 0.33, "La 4f": 0.041, "Sb 5s": 0.001, "Sb 5p": 0.062, "As 4s": 0.001, "As 4p": 0.048, "Te 5s": 0.001, "Te 5p": 0.04}}, "structure": {"cell": {"a": 19.703, "b": 4.519, "c": 9.068, "beta": 103.15}, "sites": [["La", "4i", 0.1705, 0, 0.0756], ["La", "4i", 0.1704, 0, 0.5967], ["La", "4i", 0.4944, 0, 0.2413], ["Sb", "2a", 0, 0, 0], ["Sb", "4i", 0.3367, 0, 0.6668], ["As", "4i", 0.3326, 0, 0.1662], ["Te", "2c", 0, 0, 0.5]], "relaxed_in": "r²SCAN+rVV10", "starting_structure": "a calculated one from the Alexandria database"}, "ground_state": {"method": "r²SCAN+rVV10", "program": "our DFT code", "energy_above_hull_meV_per_atom": 20, "magnetic_order": "none"}, "notes_on_the_results": {"notes": ["Part of La 5d lies far down, among the s bands, which pull its lower mark down to −7.7 eV, and can pull its centre too, which comes out at −2.66 eV, so neither is given as a value.", "Within 1.5 eV of the Fermi level the density of states, per eV and atom and averaged over about 0.1 eV, is highest (1.54) at the upper end of that range. Within 1.5 eV of the Fermi level it is lowest (0.035) at −0.70 eV."]}, "run_times": {"this_property": ["Our DFT code, r²SCAN+rVV10 single point with density of states (12 atoms, 256 k-points, 1,800-point k-mesh for the density of states): 2.8 min on 16 vCPUs (AMD EPYC)."]}}